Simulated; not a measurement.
{"material": "amorphous Si₀.₉Ta₀.₁O₁.₇₆N₀.₂ on 4H-SiC", "family": "amorphous insulators on GaN and silicon carbide", "design": {"channel": "4H-SiC", "host": "Si", "guest": "Ta", "share": 0.1, "nitrogen": 0.1}, "what": "one cell of amorphous Si₀.₉Ta₀.₁O₁.₇₆N₀.₂", "formula": "Ta4N8O68Si35", "method": "Quenched from the melt with the learned potential PET-MAD, which also gave the vibrations, and relaxed with its cell in r²SCAN (our DFT code). The gap with vibrations is from one snapshot, so its difference from the gap at rest is noisy. A gap is at Γ. It passes over one filled level for every 20 anions, and up to as many empty ones that are spread over fewer than ten atoms. The optical permittivity is from r²SCAN in VASP.", "check_against_measurements": {"summary": "Barriers for holes were compared with 18 photoemission values from three groups, mostly of simple oxides on GaN. A change of insulator within one group's values was 0.63 eV off, against 1.03 eV for predicting no change, but among the metal oxides alone it was hardly better than predicting no change. Barriers for electrons failed the same check (1.6 eV off, no better than no change), and oxynitrides, the interface's own dipole and the other properties are unchecked.", "properties": {"barrier for holes": {"bar": "missed, with an error in a change of 0.63 eV, where 0.5 was allowed and predicting no change gives 1.03", "least_change_taken_as_resolved": "0.65 eV"}}, "failed": {"barrier for electrons": "an error in a change of 1.63 eV, against a bar of 0.50 and 1.60 for predicting no change"}}, "known_limit": "Against 12 measured cases on GaN and SiC, ten of this method's conduction edges were within about 0.8 eV, as often high as low. MgO's was about 3 eV too low, and that of an oxide of Al and Ti 1.5 eV too high. So a change in the barrier for electrons between insulators was no better than predicting none.", "caveats": ["By our own rule, a cell is partly crystallised if its cations' strongest Bragg peak is over half a perfect crystal's. Glassy ones have 0.15 to 0.4 of it, and some lie between.", "The hybrid's gaps of these glasses can miss those of real films by about 2 eV either way. Silica's is 9.9 eV against a measured 8.9 (Afanas'ev and Stesmans, 2000), and MgO's barriers on GaN are 2.3 eV for holes and 0.1 for electrons, against a measured 1.2 and 2.8 (Supardan and colleagues, 2019)."], "quench_ps": 13.8, "partly_crystallised": false, "density_g_cm3": 2.722, "optical_permittivity_zz": 2.366, "gap_ev": {"r2scan": 4.42, "hse06": 5.492, "dielectric_dependent_pbe0": 7.915, "dielectric_dependent_pbe0_with_vibrations": 8.339}, "cations": {"Si": {"anions_around": 4.0, "median_bond_angstrom": 1.625}, "Ta": {"anions_around": 5.0, "median_bond_angstrom": 1.91}}, "largest_force_left_ev_angstrom": 0.029, "structure_from_learned_potential": {"lattice_angstrom": [[12.116, 0.0, 0.0], [0.0, 12.116, 0.0], [0.0, 0.0, 12.116]], "sites_fractional": [["Ta", 0.4317, 0.1209, 0.128], ["Si", 0.5929, 0.6521, 0.3792], ["Si", 0.0443, 0.3299, 0.1941], ["Si", 0.9426, 0.0663, 0.4547], ["Si", 0.0332, 0.241, 0.9636], ["O", 0.1231, 0.2599, 0.2756], ["O", 0.0188, 0.9626, 0.4226], ["O", 0.4266, 0.0791, 0.6831], ["Si", 0.9682, 0.5534, 0.1536], ["O", 0.5477, 0.9418, 0.8016], ["O", 0.8938, 0.6443, 0.2137], ["O", 0.2291, 0.2026, 0.4499], ["Si", 0.4112, 0.6826, 0.7339], ["O", 0.1593, 0.796, 0.8259], ["O", 0.5733, 0.136, 0.8783], ["O", 0.3215, 0.4331, 0.9588], ["O", 0.2185, 0.0555, 0.6148], ["O", 0.3778, 0.7673, 0.8333], ["O", 0.9456, 0.5119, 0.5188], ["Si", 0.0498, 0.588, 0.9204], ["O", 0.9847, 0.6939, 0.8777], ["Si", 0.9965, 0.7815, 0.6172], ["Si", 0.7506, 0.9307, 0.0961], ["Si", 0.6498, 0.0893, 0.2795], ["O", 0.8755, 0.9815, 0.083], ["O", 0.268, 0.3867, 0.7619], ["Ta", 0.6175, 0.4698, 0.8459], ["N", 0.056, 0.47, 0.2292], ["O", 0.9178, 0.288, 0.2075], ["Si", 0.2846, 0.4893, 0.845], ["O", 0.8369, 0.0463, 0.5336], ["Si", 0.2224, 0.7221, 0.5467], ["Si", 0.9994, 0.3865, 0.7694], ["O", 0.5513, 0.2202, 0.0724], ["O", 0.9623, 0.4765, 0.8793], ["O", 0.3747, 0.2202, 0.9786], ["N", 0.9177, 0.784, 0.5018], ["Si", 0.8072, 0.7443, 0.2506], ["O", 0.7202, 0.2025, 0.26], ["Ta", 0.9327, 0.3563, 0.5279], ["O", 0.2368, 0.4232, 0.3642], ["Si", 0.0458, 0.5589, 0.5959], ["O", 0.0244, 0.1102, 0.9785], ["Si", 0.6286, 0.6096, 0.6168], ["Si", 0.197, 0.2757, 0.7624], ["N", 0.0786, 0.292, 0.8384], ["O", 0.8902, 0.8427, 0.293], ["O", 0.5178, 0.0996, 0.2547], ["N", 0.3441, 0.7134, 0.6153], ["Si", 0.8411, 0.2352, 0.3075], ["Si", 0.2194, 0.7583, 0.3159], ["O", 0.5144, 0.7541, 0.4332], ["O", 0.7522, 0.428, 0.9129], ["O", 0.7548, 0.8013, 0.1385], ["O", 0.6834, 0.9528, 0.9798], ["O", 0.6498, 0.5019, 0.6957], ["Si", 0.9829, 0.839, 0.3878], ["O", 0.4804, 0.01, 0.0182], ["O", 0.2501, 0.8344, 0.2121], ["O", 0.9972, 0.9054, 0.9278], ["O", 0.0481, 0.5962, 0.0523], ["O", 0.2892, 0.9602, 0.8016], ["O", 0.0714, 0.3452, 0.4646], ["N", 0.8359, 0.3113, 0.4242], ["O", 0.1571, 0.6016, 0.5353], ["O", 0.1685, 0.5574, 0.8704], ["O", 0.7131, 0.8719, 0.5171], ["O", 0.2646, 0.1682, 0.7963], ["Si", 0.9969, 0.9888, 0.0302], ["Si", 0.5096, 0.2335, 0.946], ["Si", 0.3012, 0.0632, 0.7218], ["N", 0.1102, 0.3018, 0.066], ["O", 0.6928, 0.9966, 0.1955], ["O", 0.9068, 0.2895, 0.9684], ["O", 0.6309, 0.0357, 0.6217], ["O", 0.6611, 0.053, 0.4064], ["O", 0.4637, 0.8938, 0.5877], ["Si", 0.7771, 0.7576, 0.4936], ["Si", 0.573, 0.0056, 0.9196], ["Si", 0.415, 0.7897, 0.5123], ["Ta", 0.2759, 0.3299, 0.0692], ["O", 0.5925, 0.5732, 0.4944], ["O", 0.1249, 0.8062, 0.5863], ["O", 0.2231, 0.629, 0.2786], ["O", 0.3763, 0.5626, 0.7844], ["O", 0.9055, 0.1208, 0.3396], ["N", 0.7313, 0.7091, 0.367], ["O", 0.342, 0.2458, 0.1811], ["O", 0.3006, 0.031, 0.14], ["O", 0.9025, 0.3396, 0.6912], ["O", 0.2657, 0.8664, 0.9984], ["O", 0.5388, 0.6805, 0.6911], ["Si", 0.1744, 0.3082, 0.3883], ["Si", 0.5199, 0.9821, 0.6739], ["Si", 0.1575, 0.1572, 0.5544], ["Si", 0.7098, 0.0031, 0.5192], ["O", 0.9934, 0.6569, 0.6664], ["O", 0.0259, 0.1427, 0.528], ["O", 0.5559, 0.6, 0.2692], ["O", 0.089, 0.7724, 0.3465], ["N", 0.2896, 0.7819, 0.4351], ["O", 0.5744, 0.5864, 0.9137], ["O", 0.5252, 0.3468, 0.8784], ["Si", 0.2285, 0.9223, 0.1146], ["Si", 0.2764, 0.8465, 0.8675], ["O", 0.9684, 0.8548, 0.7252], ["O", 0.7421, 0.6799, 0.5984], ["Si", 0.8671, 0.4153, 0.9711], ["O", 0.097, 0.9544, 0.112], ["Si", 0.0279, 0.8152, 0.8388], ["Si", 0.1952, 0.5022, 0.2622], ["O", 0.2647, 0.4546, 0.1583], ["O", 0.8795, 0.4757, 0.0862], ["O", 0.1533, 0.2591, 0.6393], ["O", 0.0719, 0.4637, 0.688]]}, "structure_after_r2scan": {"lattice_angstrom": [[11.838, -0.025, 0.174], [-0.025, 12.395, 0.044], [0.174, 0.044, 12.087]], "sites_fractional": [["Ta", 0.4312, 0.1231, 0.1293], ["Si", 0.5918, 0.6497, 0.3805], ["Si", 0.0455, 0.3369, 0.1987], ["Si", 0.9511, 0.064, 0.4464], ["Si", 0.0294, 0.2441, 0.969], ["O", 0.126, 0.2707, 0.2806], ["O", 0.0254, 0.9613, 0.4095], ["O", 0.4313, 0.0777, 0.687], ["Si", 0.9717, 0.5553, 0.1541], ["O", 0.5464, 0.9386, 0.8047], ["O", 0.8984, 0.6504, 0.207], ["O", 0.2392, 0.2165, 0.4521], ["Si", 0.4081, 0.6809, 0.7334], ["O", 0.1571, 0.7914, 0.8305], ["O", 0.5788, 0.1302, 0.8741], ["O", 0.319, 0.4317, 0.9519], ["O", 0.2262, 0.0594, 0.6096], ["O", 0.3762, 0.7632, 0.8339], ["O", 0.9389, 0.5136, 0.5177], ["Si", 0.047, 0.5881, 0.9174], ["O", 0.9783, 0.6938, 0.8833], ["Si", 0.9918, 0.7781, 0.6189], ["Si", 0.7486, 0.931, 0.0975], ["Si", 0.648, 0.089, 0.2812], ["O", 0.8744, 0.9842, 0.0838], ["O", 0.2692, 0.38, 0.7576], ["Ta", 0.6152, 0.4668, 0.8459], ["N", 0.0585, 0.4747, 0.2314], ["O", 0.9166, 0.2961, 0.2143], ["Si", 0.2819, 0.4838, 0.8372], ["O", 0.8423, 0.0399, 0.5268], ["Si", 0.2216, 0.7203, 0.545], ["Si", 0.9954, 0.3874, 0.772], ["O", 0.5554, 0.2166, 0.0661], ["O", 0.9583, 0.4772, 0.8818], ["O", 0.375, 0.2201, 0.9755], ["N", 0.9189, 0.7868, 0.5009], ["Si", 0.8095, 0.7461, 0.2484], ["O", 0.7209, 0.1993, 0.2633], ["Ta", 0.9255, 0.3612, 0.5336], ["O", 0.2388, 0.4312, 0.3674], ["Si", 0.0395, 0.5595, 0.5948], ["O", 0.0243, 0.1147, 0.9812], ["Si", 0.6305, 0.6105, 0.6177], ["Si", 0.1952, 0.2712, 0.763], ["N", 0.075, 0.2951, 0.8416], ["O", 0.8934, 0.842, 0.2908], ["O", 0.5139, 0.1033, 0.2574], ["N", 0.3423, 0.7151, 0.616], ["Si", 0.841, 0.2355, 0.3131], ["Si", 0.2262, 0.7566, 0.3126], ["O", 0.5227, 0.7542, 0.4411], ["O", 0.7461, 0.4356, 0.9258], ["O", 0.7545, 0.8044, 0.1392], ["O", 0.6842, 0.9504, 0.9801], ["O", 0.6562, 0.5064, 0.6976], ["Si", 0.9866, 0.8392, 0.3848], ["O", 0.479, 0.013, 0.0192], ["O", 0.2543, 0.8346, 0.2086], ["O", 0.9985, 0.9104, 0.925], ["O", 0.0545, 0.5927, 0.0491], ["O", 0.2847, 0.9551, 0.7941], ["O", 0.0693, 0.3461, 0.4721], ["N", 0.8328, 0.3069, 0.4323], ["O", 0.1545, 0.603, 0.5333], ["O", 0.1645, 0.5536, 0.8595], ["O", 0.7113, 0.8717, 0.5086], ["O", 0.2592, 0.163, 0.7971], ["Si", 0.9983, 0.9921, 0.028], ["Si", 0.5139, 0.2276, 0.9398], ["Si", 0.3007, 0.0617, 0.7214], ["N", 0.1094, 0.3046, 0.0689], ["O", 0.6879, 0.9964, 0.1968], ["O", 0.9008, 0.2936, 0.9771], ["O", 0.6372, 0.0297, 0.6245], ["O", 0.658, 0.052, 0.4081], ["O", 0.463, 0.8941, 0.5907], ["Si", 0.776, 0.7591, 0.4896], ["Si", 0.5742, 0.0037, 0.9196], ["Si", 0.417, 0.7914, 0.5146], ["Ta", 0.2784, 0.3312, 0.0676], ["O", 0.594, 0.5726, 0.4972], ["O", 0.1237, 0.8031, 0.5878], ["O", 0.2309, 0.6303, 0.2734], ["O", 0.3722, 0.5597, 0.7743], ["O", 0.9118, 0.1249, 0.3366], ["N", 0.7334, 0.7068, 0.3654], ["O", 0.3427, 0.2469, 0.1793], ["O", 0.2985, 0.0324, 0.1441], ["O", 0.8946, 0.341, 0.6988], ["O", 0.2701, 0.8731, 0.9957], ["O", 0.5398, 0.6806, 0.6927], ["Si", 0.1775, 0.3169, 0.3926], ["Si", 0.5213, 0.9789, 0.6767], ["Si", 0.1642, 0.1596, 0.552], ["Si", 0.7124, 0.9994, 0.516], ["O", 0.9854, 0.6548, 0.6667], ["O", 0.0356, 0.1355, 0.519], ["O", 0.5458, 0.6018, 0.2747], ["O", 0.0925, 0.7681, 0.3459], ["N", 0.2939, 0.7795, 0.4329], ["O", 0.553, 0.573, 0.9138], ["O", 0.5316, 0.3368, 0.8684], ["Si", 0.2309, 0.924, 0.1141], ["Si", 0.2756, 0.8457, 0.8659], ["O", 0.9621, 0.8479, 0.7287], ["O", 0.7431, 0.6841, 0.5973], ["Si", 0.8632, 0.4175, 0.9796], ["O", 0.0968, 0.9548, 0.1098], ["Si", 0.0228, 0.8136, 0.8424], ["Si", 0.2013, 0.5057, 0.2618], ["O", 0.2698, 0.4517, 0.158], ["O", 0.8808, 0.4772, 0.0927], ["O", 0.1471, 0.2531, 0.6426], ["O", 0.0661, 0.4632, 0.6844]]}, "run_times": ["r²SCAN and HSE06 on the channel's crystal in our DFT code (8 atoms): 8 s on 16 vCPUs (Intel Xeon).", "melt, quench and vibrations of the glass with PET-MAD, 6 runs (115 atoms): 2,370 to 4,252 s each on 4 vCPUs (AMD EPYC).", "r²SCAN relaxation of the glass in our DFT code, 6 runs (115 atoms): 132 to 365 s each on 16 vCPUs (AMD EPYC, Intel Xeon).", "levels of the glass in our DFT code, once with HSE06 and twice with dielectric-dependent PBE0, 6 runs (115 atoms): 312 to 806 s each on 16 vCPUs (AMD EPYC, Intel Xeon).", "melt and quench of the insulator on the channel with PET-MAD, 10 runs (289 atoms): 1,207 to 1,641 s each on 16 vCPUs (AMD EPYC, Intel Xeon).", "r²SCAN relaxation of the stack in our DFT code, 10 runs (385 atoms): 187 to 499 s each on 16 vCPUs (AMD EPYC, Intel Xeon)."]}